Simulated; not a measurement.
{"formula": "CaSc2TiO6", "space_group": "R3", "property": "second-order optical susceptibility", "method": {"name": "r²SCAN perturbation theory to third order, for the electrons at low frequency with the ions held", "program": "The DFT code, with our own scripts for the figures over directions", "known_error": "In our tests on 17 crystals with gaps over 1.5 eV in r²SCAN, a main entry was typically 15% from the one measured with infrared light and at worst 3 times it, in NaNO₂, and small entries were far rougher."}, "notes": ["The response has local fields but no excitons, and keeps r²SCAN's own gap, which is about 4.0 eV on its k-mesh, though a mesh can miss the band edges.", "d is half of χ⁽²⁾, in Voigt's notation with x along a and z along c. Symmetry, and Kleinman's at low frequency, gives the entries that aren't listed, and all change sign in the inverted crystal.", "A powder's d is Kurtz and Perry's root mean square over orientations, which ignores phase matching. The largest d is a size, without its sign.", "The remaining notes are on the crystal's structure and ground state.", "In a wide-gap oxide of Ti, V, Nb, Ta, Mo or W, the gap in r²SCAN is typically 0 to 15% below the measured edge of absorption, by our tests."], "structure": {"cell": {"a": 5.356, "c": 14.302}, "sites": [["Ca", "3a", 0, 0, 0], ["Sc", "3a", 0, 0, 0.2195], ["Sc", "3a", 0, 0, 0.7236], ["Ti", "3a", 0, 0, 0.5177], ["O", "9b", 0.0182, 0.3345, 0.1246], ["O", "9b", 0.0786, 0.7088, 0.2828]], "relaxed_in": "r²SCAN", "starting_structure": "a calculated one from the Alexandria database"}, "values": {"powder_d_pm_per_V": 2.62, "largest_d_with_pump_and_harmonic_polarised_alike_pm_per_V": 3.92, "light_polarised_for_that_d": "at θ = 75° from z and φ = 6° from x", "d_pm_per_V": {"d11": 3.29, "d31": 1.1, "d22": -1.1, "d33": -0.09}, "refractive_indices_for_light_polarised": {"across c": 2.145, "along c": 2.07}, "miller_ratio_pm_per_V": 0.061}, "ground_state": {"method": "r²SCAN", "program": "dft", "energy_above_hull_meV_per_atom": 74, "magnetic_order": "none"}, "notes_on_the_results": {"notes": ["Miller's ratio is the powder's d over the cube of the mean linear susceptibility. The run bounds its own numerical error at 0.01 pm/V in an entry of d."]}, "run_times": {"this_property": ["r²SCAN DFPT Raman tensors and χ⁽²⁾ with their ground state (10 atoms, 3×3×3 k-mesh, 4×4×4 k-mesh for the density and further k-points of its own for the field's response): 35 s on 16 vCPUs (Intel Xeon)."]}}